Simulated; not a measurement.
{"formula": "Li3Mg5GeSb3", "space_group": "R3m", "property": "refractive index and optical absorption", "method": {"name": "r²SCAN by independent particles, moved to HSE06's gap, without excitons, local fields, phonons or spin–orbit coupling", "program": "dft", "known_error": "In our tests on 54 crystals with direct gaps over 1.2 eV, it missed the refractive index measured below the gap by 3% on average, while Abbe numbers were about a quarter too high, and absorption near the edge was often only half the measured."}, "notes": ["If p, d or f levels of Sb form a band edge, spin–orbit coupling mixes them, which can shrink the spread between polarisations.", "The onsets share the error of HSE06's gap. In our tests on 150 semiconductors to which it gave 1 to 4 eV, HSE06 missed the measured gap by 0.3 eV on average, and was up to about 1 eV too narrow in ionic ones.", "The remaining notes are on the crystal's structure and ground state.", "With spin–orbit coupling a gap in r²SCAN is usually too narrow, so it needn't be nearer the real one than the gap without."], "caution": "Some of these results are doubtful; see the notes after them.", "values": {"refractive_index_at_long_wavelengths": 3.08, "electronic_permittivity": 9.49, "refractive_index_at_589_nm": 3.79, "refractive_index_at_589_nm_by_polarisation": {"across c": 3.87, "along c": 3.63}, "birefringence_at_long_wavelengths": 0.061, "birefringence_at_589_nm": 0.242, "abbe_number": null, "onset_of_direct_absorption_at_1_per_μm_eV": 1.74, "onset_above_band_gap_eV": 0.57, "onset_of_direct_absorption_at_10_per_μm_eV": 2.31, "direct_absorption_at_589_nm_per_μm": 5.1, "efficiency_of_an_ideal_solar_cell_0.5_μm_thick_by_direct_absorption_percent": 16.9}, "structure": {"cell": {"a": 4.631, "c": 45.685}, "sites": [["Li", "3a", 0, 0, 0], ["Li", "3a", 0, 0, 0.2479], ["Li", "3a", 0, 0, 0.4966], ["Mg", "3a", 0, 0, 0.1192], ["Mg", "3a", 0, 0, 0.373], ["Mg", "3a", 0, 0, 0.6229], ["Mg", "3a", 0, 0, 0.7439], ["Mg", "3a", 0, 0, 0.8721], ["Ge", "3a", 0, 0, 0.0598], ["Sb", "3a", 0, 0, 0.3103], ["Sb", "3a", 0, 0, 0.5595], ["Sb", "3a", 0, 0, 0.8088]], "relaxed_in": "r²SCAN", "starting_structure": "a calculated one, made by putting other elements into a structure from the Materials Project or the Crystallography Open Database and relaxing it with the learned potential PET-OMat"}, "ground_state": {"method": "r²SCAN", "program": "dft", "energy_above_hull_meV_per_atom": 15, "magnetic_order": "none"}, "notes_on_the_results": {"notes": ["Every transition is moved up by 0.08 eV, which makes the least direct gap 1.67 eV, as in HSE06. The band gap in HSE06 is 1.17 eV, and without phonons nothing is absorbed between the two.", "The transition across r²SCAN's least direct gap, at Γ, is allowed: its Kane energy 2|p|²/m is 7.33 eV, as a mean over polarisations (11 across c and 0.00 along c). That is summed over the 2 transitions within about 0.03 eV of the lowest. Another strong transition lies only 0.11 eV higher, and isn't counted.", "Some polarisation reaches 1 per μm at 1.71 eV, and at 1.94 eV all of them do, a spread of 0.23 eV. By axis, it is first reached at 1.71 eV across c and 1.94 eV along c.", "Up to 9 eV, the mean ε₂, smoothed by 0.1 eV, has a peak of 28 at 3.8 eV.", "Light of 589 nm lies above the direct gap, so the index there is the real part of a complex one, which we haven't tested and which can change fast with the wavelength. The mean index rises by 0.1565 from 656 to 486 nm, for an Abbe number of 17.9, which doesn't count, since the crystal absorbs at or near those wavelengths.", "Sunlight (AM1.5G) offers 41.3 mA/cm² above the band gap of 1.17 eV, of which a film 500 nm thick on a mirror, with no reflection at its front, absorbs 21.3 by direct transitions. With only the radiative loss of a perfect absorber with that gap, a film's efficiency would be 16.9%. With so indirect a gap a real film also absorbs with a phonon's help, as silicon does, and could be far more efficient.", "Spin–orbit coupling, which is left out, narrows the least direct gap by 0.12 eV, and may move the onsets by as much.", "The remaining notes are on the crystal's structure and ground state.", "Without spin–orbit coupling, a narrow gap in r²SCAN of a compound of Sb, Te, Hg or Tl can be too wide as well as too narrow."]}, "run_times": {"this_property": ["HSE06 single point with band energies (12 atoms, 64 k-points, bands at 2 k-points): 71 s on 16 vCPUs (Intel Xeon).", "r²SCAN single point with independent-particle optics (12 atoms, 100 k-points, 112 bands, k·p interpolation between the k-points): 2.0 min on 4 vCPUs (Intel Xeon).", "r²SCAN single point with independent-particle optics (12 atoms, 100 k-points, 1 k-point for the optics, 21 empty bands): 39 s on 4 vCPUs (Intel Xeon).", "Together these used 30 vCPU-minutes."]}}